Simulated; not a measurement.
{"formula": "Cu2Al2Te3S", "space_group": "C2", "property": "point defect", "of": {"defect": "F on S's site"}, "method": {"name": "r²SCAN+rVV10 supercell at one k-point, searched from several starting structures in PBEsol, corrected for its size, and set against HSE06's band edges", "program": "VASP 6.6.1, with our DFT code for the band edges and the permittivity, and pydefect 0.10.1 for the correction", "known_error": "Twenty donors' levels were 0.15 eV from measured ones on average, but the seven deeper than 0.1 eV were 0.4 off and the worst 1.4; formation energies were 0.5 eV off for Schottky and Frenkel pairs, nearly all in halides, and a like calculation of neutral oxygen vacancies was 0.8 eV off."}, "notes": ["Charges from +1 to −1 were calculated, in a supercell of 48 atoms whose images lie 10.9 Å apart. There, at one mean-value k-point, away from Γ, VASP relaxed eleven defect structures with PBEsol, and then, with r²SCAN+rVV10, the best at each charge that the defect held. A relaxation stops, often at its first step in the second functional, once it is predicted to gain under 4 meV more in the first or 8 meV in the second, and that gain is counted. One that runs out of steps may have up to 50 meV left. The size correction (after Kumagai and Oba) uses a static permittivity of 9.6 to 10.1 by axis.", "F₂ is taken as no richer than at 1000 K and 1 bar, and all else is at 0 K.", "Only the nearest neighbours are listed, so longer bonds may be left out.", "The remaining notes are on the crystal's structure and ground state.", "r²SCAN+rVV10 puts Cu's and Ag's filled d levels too high, so such a compound's gap is typically 0.6 to 1.1 eV too narrow, and can close."], "caution": "Some of these results are doubtful; see the notes after them.", "structure": {"cell": {"a": 12.879, "b": 5.823, "c": 5.836, "beta": 116.21}, "sites": [["Cu", "4c", 0.1137, 0, 0.8369], ["Al", "4c", 0.1178, 0.4522, 0.387], ["Te", "2a", 0, 0.7277, 0], ["Te", "4c", 0.2496, 0.7212, 0.7611], ["S", "2b", 0, 0.229, 0.5]], "relaxed_in": "r²SCAN+rVV10", "starting_structure": "a calculated one from the Open Quantum Materials Database"}, "values": {"host_band_gap_eV": 2.06, "stable_charges": [1, -1], "transition_levels": [{"charges": "+1/-1", "above_valence_band_eV": 1.26, "below_conduction_band_eV": 0.8}], "formation_energy_with_fermi_level_at_valence_band_top_eV": {"+1": 1.48, "0": 2.98, "-1": 4.01}, "formation_energy_with_fermi_level_in_mid_gap_eV": 2.51, "growth_for_these_energies": {"favours_the_defect": "most", "chemical_potentials_from_elements_at_0_K_eV": {"F": -4.81, "S": -1.34}, "in_equilibrium_with": ["the phases into which the crystal would decompose, in its place", "elemental Cu", "solid Cu₇Te₄ from OQMD", "solid CuAl₅S₈ from the Materials Project", "solid CuAlTe₂ from the Materials Project", "solid AlF₃ from the Materials Project"]}, "capture_of_a_carrier": {"charge_before": 0, "captures": "electron", "zero_phonon_line_eV": 1.03, "relaxation_energy_eV": 0.91, "mean_phonon_energy_meV": null, "huang_rhys_factor": null, "classical_barrier_to_nonradiative_capture_eV": null, "emission_peak_if_radiative_eV": null, "emission_width_at_300_K_eV": null}}, "ground_state": {"method": "r²SCAN+rVV10", "program": "our DFT code", "energy_above_hull_meV_per_atom": 33, "magnetic_order": "none"}, "notes_on_the_results": {"notes": ["Aligned by the mean electrostatic potential, HSE06's valence-band top lies 0.55 eV below r²SCAN+rVV10's, and its conduction-band bottom 0.09 eV above r²SCAN+rVV10's, whose gap is 1.43 eV with the supercell's settings. These values leave out spin–orbit coupling, which narrows the ground state's gap by 0.07 eV. Unless it is said below, a deep level stays put while those edges move, so its depth changes by that edge's shift.", "The level (+1/−1) takes more than one electron at once (negative U), and there the charge 0 lies 0.23 eV higher.", "At a charge of +1, it has 2 Al at 1.86 Å, where S had 2 Cu at 2.29 Å and 2 Al at 2.30 Å (of which 2 Cu are now 3.74 to 3.77 Å away), and lies 0.9 Å off the site, and 2 Cu atoms have moved 0.8 to 0.9 Å away from the defect's site. At a charge of −1, it has 1 Al at 1.74 Å and 1 Cu at 2.44 Å, where S had 2 Cu at 2.29 Å and 2 Al at 2.30 Å (of which 1 Cu is now 2.58 Å away and 1 Al is now 3.16 Å away), and lies 1.1 Å off the site, and one Al atom has moved 0.8 Å towards the defect's site.", "These energies put the crystal 33 meV per atom above its competing phases of other formulas, so it is taken as level with them, which narrows the chemical potentials' range or fixes them.", "At a charge of 0 the defect can capture an electron from the conduction-band bottom, which frees 1.03 eV. The atoms then rearrange, by 13.0 amu^½ Å in mass-weighted distance, and give 0.91 eV to phonons, so the emission peaks at 0.12 eV. Of that relaxation, 0.04 eV is the correction for the cell's size, mostly for the ions' polarisation beyond it. The motion and its forces are only those within the cell. An atom moves by 1.5 Å or more, so that distance is too long if a like site lies nearer. By the forces that set off that motion, the phonons' mean energy is 17 meV, and so the Huang–Rhys factor is 53. That makes the band 0.30 eV wide at half its height in the cold, and 0.52 eV at 300 K. The two states' parabolas cross 0.00 eV up, which is the classical barrier to capture without light. Any error in HSE06's gap passes into these energies. This capture is at the level (0/−1), 1.03 eV above the valence-band top and 1.03 eV below the conduction-band bottom. That isn't among the levels above, since the state at a charge of 0 misses being stable by 0.23 eV where it comes nearest. In that state, with one unpaired electron and 50% of the atoms' spin on one Al and one Te, it has 2 Al at 1.77 to 1.94 Å, where S had 2 Cu at 2.29 Å and 2 Al at 2.30 Å (of which 2 Cu are now 3.38 to 3.53 Å away), and lies 1.0 Å off the site. One pair of parabolas doesn't describe so long a move, so the phonons' energy, the Huang–Rhys factor and the barrier can't be trusted. By these energies so much of what the capture frees goes to phonons that it would hardly give light, so its peak and width are only for information. In our tests in GaN, this method's emission peaks were 0.15 to 0.9 eV too low.", "Not every starting structure settled in the search for a distortion that traps an electron at a charge of +1, so a lower state at a charge of 0 may have been missed.", "These further numbers aren't settled. At a charge of 0 the search for a trapped electron found one that is bound by 0.61 eV, but its level reached the gap's other edge, where this method can't follow it. The distortion that traps the electron costs 0.68 eV, so that its light would peak at 0.77 eV."]}, "run_times": {"this_property": ["Our DFT code, r²SCAN single point, 2 runs (8 atoms): 8 s (48 k-points) and 55 s (200 k-points) on 4 vCPUs.", "Our DFT code, r²SCAN single point with band energies, 3 runs (8 atoms): from 7 s (48 k-points, bands at 20 k-points) to 31 s (48 k-points, bands at 106 k-points) on 4 vCPUs, summing to 51 s.", "Our DFT code, HSE06 single point with band energies (8 atoms, 75 k-points, bands at 3 k-points): 91 s on 16 vCPUs (AMD EPYC).", "Our DFT code, r²SCAN DFPT Γ-point phonons, permittivity and Born charges with their ground state (8 atoms, 128 k-points, further k-points of its own for the field's response): 1.9 min on 16 vCPUs (AMD EPYC).", "pydefect, finite-size charge corrections, 16 runs: 2 to 3 s each on 4 vCPUs, summing to 33 s.", "Its runs, timed or not, include those on the perfect crystal, and any on an element, but not those behind its hull of competing phases."]}}